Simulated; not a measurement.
{"formula": "FeSO4·4H2O", "space_group": "P2_1/c", "property": "Bader charges", "method": {"name": "r²SCAN+U+rVV10 (U = 2.5 eV on Fe), with Bader's analysis of the density", "program": "our DFT code", "known_error": "In our tests on over 100 crystals, our DFT code's and VASP's mean charges of an element differed by 0.01 e in the median, and by about 0.3 e at most, in perchlorates, where our DFT code's match a calculation with all the electrons."}, "notes": ["Sites are numbered by element in the order of the structure's list, and are given only where an element's atoms differ by 0.05 e or more.", "A Bader charge is not an oxidation state: in a salt it's usually smaller, and in an alloy it also counts how the atoms share the space.", "Our own script averages the atoms' charges, and gives any maximum of the density on a bond between two like atoms of a non-metal or metalloid to those atoms.", "The remaining notes are on the crystal's structure and ground state.", "In our tests on oxides, the gap in r²SCAN with a U missed measured ones by 0.5 eV on average, and was about as often too wide as too narrow.", "r²SCAN+U+rVV10 can choose the wrong magnetic order, or give one to a crystal that really has none."], "caution": "The crystal's structure or ground state is in some doubt; see the notes after the results.", "values": {"mean_charges_e": {"Fe": 1.57, "H": 0.64, "S": 4.07, "O": -1.34}, "charges_of_unlike_sites_e": {"O1": -1.26, "O2": -1.27, "O3": -1.43, "O4": -1.43, "O5": -1.42, "O6": -1.23, "O7": -1.42, "O8": -1.27}, "mean_basin_volumes_Å3": {"Fe": 9.6, "H": 1.8, "S": 3.5, "O": 15.9}}, "structure": {"cell": {"a": 5.855, "b": 13.439, "c": 9.88, "beta": 127.1}, "sites": [["Fe", "4e", 0.1497, 0.1019, 0.2201], ["H", "4e", 0.0377, 0.7635, 0.2133], ["H", "4e", 0.132, 0.5154, 0.1695], ["H", "4e", 0.097, 0.0879, 0.4756], ["H", "4e", 0.1346, 0.193, 0.7233], ["H", "4e", 0.3361, 0.6808, 0.0447], ["H", "4e", 0.3708, 0.0876, 0.042], ["H", "4e", 0.3587, 0.5971, 0.9408], ["H", "4e", 0.4865, 0.1833, 0.1557], ["S", "4e", 0.3767, 0.6118, 0.6768], ["O", "4e", -0.0177, 0.075, 0.3541], ["O", "4e", 0.0273, 0.2491, 0.2181], ["O", "4e", 0.2427, 0.5535, 0.7405], ["O", "4e", 0.2724, 0.5745, 0.5072], ["O", "4e", 0.3067, 0.7176, 0.6708], ["O", "4e", 0.3194, 0.1407, 0.0853], ["O", "4e", 0.3067, 0.098, 0.7054], ["O", "4e", 0.4287, 0.6182, 0.0547]], "relaxed_in": "r²SCAN+U+rVV10 (U = 2.5 eV on Fe)", "starting_structure": "a measured one from the Crystallography Open Database"}, "ground_state": {"method": "r²SCAN+U+rVV10", "program": "our DFT code", "energy_above_hull_meV_per_atom": 0, "magnetic_order": "antiferromagnetic", "kind_of_order_is_decided_in_this_method": false}, "notes_on_the_results": {"notes": ["The remaining notes are on the crystal's structure and ground state.", "The magnetic order is undecided, since the lowest states are too close to rank with confidence."]}, "run_times": {"this_property": ["Our DFT code, r²SCAN+U+rVV10 single point with Bader charges (72 atoms, 84 k-points, spin-polarised): 8.4 min on 16 vCPUs (Intel Xeon)."]}}